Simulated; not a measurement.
{"formula": "(NH3)2·H2O", "space_group": "P2_1/c", "property": "spin–orbit splittings at the band edges", "method": {"name": "r²SCAN with spin–orbit coupling", "program": "dft", "known_error": "In our tests on 11 semiconductors with no atom heavier than tellurium, r²SCAN's split-off energies were typically 5% under the measured ones (in Carrier and Wei, arXiv:cond-mat/0403409), while its gaps are usually too narrow, and its spin splittings have had only one test against measurement (Sakano et al., arXiv:1205.3005)."}, "notes": ["The bands, and so the gap, were made self-consistent with spin–orbit coupling, with no atom moved.", "The crystal has an inversion, which with time reversal keeps every level twofold, so no band's spins are split.", "The remaining notes are on the crystal's structure and ground state.", "In a crystal of molecules, the gap in r²SCAN+rVV10 was typically 35 to 45% narrower than by G₀W₀ in our tests."], "caution": "The crystal's structure or ground state is in some doubt; see the notes after the results.", "structure": {"cell": {"a": 5.19, "b": 8.003, "c": 7.941, "beta": 90.05}, "sites": [["N", "4e", 0.2286, 0.0958, 0.3693], ["N", "4e", 0.2631, 0.6659, 0.4836], ["H", "4e", 0.0722, 0.0312, 0.3267], ["H", "4e", 0.089, 0.7041, 0.5275], ["H", "4e", 0.2347, 0.0827, 0.4972], ["H", "4e", 0.2508, 0.1992, 0.7957], ["H", "4e", 0.2623, 0.0017, 0.8406], ["H", "4e", 0.389, 0.0377, 0.3237], ["H", "4e", 0.3758, 0.6428, 0.5859], ["H", "4e", 0.343, 0.7662, 0.4249], ["O", "4e", 0.2798, 0.0851, 0.7477]], "relaxed_in": "r²SCAN+rVV10", "starting_structure": "a calculated one from the Materials Cloud three-dimensional crystals database, as copied in the data set Massive Atomic Diversity"}, "values": {"r²SCAN_gap_without_the_coupling_eV": 5.19, "r²SCAN_gap_with_the_coupling_eV": 5.19, "valence_top_at": "Γ", "conduction_bottom_at": "Γ", "valence_spin_splitting_meV": 0, "valence_spin_splitting_coefficient_α_eV_Å": 0, "conduction_spin_splitting_meV": 0, "conduction_spin_splitting_coefficient_α_eV_Å": 0}, "ground_state": {"method": "r²SCAN+rVV10", "program": "dft", "energy_above_hull_meV_per_atom": 0, "magnetic_order": "none"}, "notes_on_the_results": {"notes": ["Without the coupling, the valence edge at Γ has three levels within 217 meV. With it, the second pair of levels there lies 58 meV lower than the first, and the third 217 meV lower. The closest fit to one threefold level has a split-off energy of 1.2 meV. That doesn't count as a value, since unrelated levels can fit so small an energy by chance.", "Without the coupling, the conduction edge isn't a threefold level that lies clear of the other bands, so it gets no split-off energy.", "The remaining notes are on the crystal's structure and ground state.", "The crystal's relaxation moved far from the starting structure."]}, "run_times": {"this_property": ["r²SCAN single point (44 atoms, 24 k-points): 8 s on 4 vCPUs (AMD EPYC).", "r²SCAN single point (44 atoms, 126 k-points): 7 s on 16 vCPUs (AMD EPYC).", "r²SCAN single point with band energies (44 atoms, 24 k-points, bands at 73 k-points): 9 s on 16 vCPUs (AMD EPYC).", "r²SCAN single point with band energies (44 atoms, 24 k-points, bands at 5 k-points): 9 s on 4 vCPUs (AMD EPYC).", "r²SCAN+SOC single point with band energies (44 atoms, 24 k-points, with a search for the band edges over many further k-points): 11 s on 16 vCPUs (AMD EPYC).", "Together these used 8.3 vCPU-minutes."]}}